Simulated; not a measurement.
{"formula": "CaAgScS3", "space_group": "P2_1/m", "property": "point defect", "of": {"defect": "Ag on Ca's site"}, "method": {"name": "r²SCAN supercell at one k-point, searched from several starting structures in PBEsol, corrected for its size, and set against HSE06's band edges", "program": "VASP 6.6.1, with our DFT code for the band edges and the permittivity, and pydefect 0.10.1 for the correction"}, "notes": ["Charges from +1 to −3 were calculated, in a supercell of 48 atoms whose images lie 10.0 Å apart. There, at one mean-value k-point, away from Γ, VASP relaxed 17 defect structures with PBEsol, and then, with r²SCAN, the best at each charge that the defect held. A relaxation stops, often at its first step in the second functional, once it is predicted to gain under 4 meV more in the first or 8 meV in the second, and that gain is counted. One that runs out of steps may have up to 50 meV left. The size correction (after Kumagai and Oba) uses a static permittivity of 16 to 30 by axis.", "Where Ag has a partly filled d or f shell, its levels are less sure, since r²SCAN misplaces such a shell.", "Only the nearest neighbours are listed, so longer bonds may be left out.", "The remaining notes are on the crystal's structure and ground state.", "r²SCAN puts Cu's and Ag's filled d levels too high, so such a compound's gap is typically 0.6 to 1.1 eV too narrow, and can close."], "caution": "Some of these results are doubtful; see the notes after them.", "values": {"host_band_gap_eV": 1.56, "stable_charges": [0, -1], "transition_levels": [{"charges": "0/-1", "above_valence_band_eV": 0.02, "below_conduction_band_eV": 1.54, "kind": "shallow acceptor"}], "formation_energy_with_fermi_level_at_valence_band_top_eV": {"0": 0.71, "-1": 0.73}, "formation_energy_with_fermi_level_in_mid_gap_eV": -0.05, "growth_for_these_energies": {"favours_the_defect": "most", "chemical_potentials_from_elements_at_0_K_eV": {"Ag": -0.17, "Ca": -4.89}, "in_equilibrium_with": ["the phases into which the crystal would decompose, in its place", "solid CaS from the Materials Project", "solid AgS₂ (structure by analogy)", "solid Ag₂S from the Materials Project"]}, "opposite_growth": {"chemical_potentials_from_elements_at_0_K_eV": {"Ag": 0.0, "Ca": -4.52}, "in_equilibrium_with": ["the phases into which the crystal would decompose, in its place", "elemental Ag", "solid AgScS₂ from the Materials Project", "solid CaSc₂S₄ from the Materials Project"], "adds_to_formation_energy_eV": 0.2}}, "structure": {"cell": {"a": 7.275, "b": 3.821, "c": 9.247, "beta": 106.5}, "sites": [["Ag", "2e", 0.112, 0.25, 0.0909], ["Ca", "2e", 0.26, 0.25, 0.7899], ["Sc", "2e", 0.6886, 0.25, 0.6536], ["S", "2e", 0.0659, 0.25, 0.3445], ["S", "2e", 0.567, 0.25, 0.3654], ["S", "2e", 0.6905, 0.25, 0.9583]], "relaxed_in": "r²SCAN", "starting_structure": "a calculated one from the Open Quantum Materials Database"}, "ground_state": {"method": "r²SCAN", "program": "our DFT code", "energy_above_hull_meV_per_atom": 80, "magnetic_order": "none"}, "notes_on_the_results": {"notes": ["Aligned by the mean electrostatic potential, HSE06's valence-band top lies 0.38 eV below r²SCAN's, and its conduction-band bottom 0.25 eV above r²SCAN's, whose gap is 0.93 eV with the supercell's settings. Unless it is said below, a deep level stays put while those edges move, so its depth changes by that edge's shift.", "The level (0/−1) is shallow: no deeper state of its hole was found by a search that began in PBEsol, and a hydrogen-like model with a calculated band mass of 0.56 free-electron masses binds it by roughly 0.017 eV.", "At a charge of −1, it has 5 S at 2.63 to 2.71 Å, where Ca had 7 S at 2.89 to 3.08 Å and 1 Ag at 3.26 Å (of which 1 Ag is now 4.22 Å away and 3 S are now 4.17 to 4.25 Å away), and lies 1.4 Å off the site.", "These energies put the crystal 80 meV per atom above its competing phases of other formulas, so it is taken as level with them, which narrows the chemical potentials' range or fixes them.", "With the Fermi level at the valence-band top, the formation energy is 1.46 eV at a charge of +1. By these runs that charge is never stable, and in a larger cell the defect may not keep it.", "With the Fermi level less than 0.83 eV below the conduction-band bottom its energy is below zero, so it would form until it had pushed the Fermi level back. No growth is in equilibrium with so unstable a crystal. Its own atoms' chemical potentials are on average 0.08 eV higher than those that are used, and one element's may be many times that, which would shift the formation energies, but not the levels."], "on_the_method": {"known_error": "This sort of defect wasn't checked systematically, but donors' levels deeper than 0.1 eV were 0.4 eV from measured ones on average, and anion vacancies' 0.6 eV; formation energies were 0.5 eV off for Schottky and Frenkel pairs, nearly all in halides, and a like calculation of neutral oxygen vacancies was 0.8 eV off."}}, "run_times": {"this_property": ["Our DFT code, r²SCAN single point (12 atoms, 36 k-points): 8 s on 4 vCPUs (AMD EPYC).", "Our DFT code, HSE06 single point with band energies (12 atoms, 70 k-points, bands at 2 k-points): 2.1 min on 16 vCPUs (AMD EPYC).", "Our DFT code, r²SCAN single point with band energies (12 atoms, 80 k-points, bands at 4 k-points): 8 s on 4 vCPUs (AMD EPYC).", "Our DFT code, r²SCAN DFPT Γ-point phonons, permittivity and Born charges with their ground state (12 atoms, 96 k-points, further k-points of its own for the field's response): 1.7 min on 16 vCPUs (AMD EPYC).", "pydefect, finite-size charge corrections, 16 runs: 2 to 3 s each on 4 vCPUs (AMD EPYC), summing to 39 s.", "Its runs, timed or not, include those on the perfect crystal, and any on an element, but not those behind its hull of competing phases."]}}